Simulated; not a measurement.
{"formula": "WFe2Ni6", "space_group": "C2/m", "property": "Bader charges", "method": {"name": "r²SCAN, with Bader's analysis of the density", "program": "our DFT code", "known_error": "In our tests on over 100 crystals, our DFT code's and VASP's mean charges of an element differed by 0.01 e in the median, and by about 0.3 e at most, in perchlorates, where our DFT code's match a calculation with all the electrons."}, "notes": ["A Bader charge is not an oxidation state: in a salt it's usually smaller, and in an alloy it also counts how the atoms share the space.", "Our own script averages the atoms' charges, and gives any maximum of the density on a bond between two like atoms of a non-metal or metalloid to those atoms.", "Electrons between the atoms, as in an electride, count as an atom's unless the density has a maximum there.", "The values leave out spin–orbit coupling.", "The remaining notes are on the crystal's structure and ground state.", "r²SCAN puts the magnetic metals Cr, Fe and Co too low in energy beside many of their compounds, so one that has been made can seem unstable, most of all where that element is among its competing phases.", "r²SCAN can give a metal moments that are too large, or that the real one lacks, and can choose the wrong order."], "structure": {"cell": {"a": 10.692, "b": 3.531, "c": 5.675, "beta": 108.14}, "sites": [["W", "2a", 0, 0, 0], ["Fe", "4i", 0.44, 0, 0.6568], ["Ni", "4i", 0.112, 0, 0.6667], ["Ni", "4i", 0.2239, 0, 0.3334], ["Ni", "4i", 0.3312, 0, 0.9941]], "relaxed_in": "r²SCAN", "starting_structure": "a calculated one from the Alexandria database"}, "values": {"mean_charges_e": {"W": 0.62, "Fe": 0.3, "Ni": -0.2}, "mean_basin_volumes_Å3": {"W": 13.8, "Fe": 10.4, "Ni": 11.2}}, "ground_state": {"method": "r²SCAN", "program": "our DFT code", "energy_above_hull_meV_per_atom": 155, "magnetic_order": "ferromagnetic"}, "run_times": {"this_property": ["Our DFT code, r²SCAN single point with Bader charges (9 atoms, 972 k-points, spin-polarised): 68 s on 16 vCPUs (AMD EPYC)."]}}